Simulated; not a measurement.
{"formula": "As4S3", "space_group": "Pnma", "property": "the elastic constants, and the bulk, shear and Young's moduli, in a hybrid", "method": {"name": "small strains in a hybrid, starting from the crystal as relaxed in r²SCANh", "program": "dft", "run_in": "r²SCANh", "as_run": ["The DFT code strained the relaxed crystal in r²SCANh. Its stresses are corrected for a coarse k-mesh by runs of r²SCAN."], "in_general": "The crystal is strained slightly along each independent direction, in the hybrid that relaxed it and its own magnetic order. Each cell's atoms are relaxed on a coarse k-mesh, and r²SCAN's change of stress on a fine one corrects for that, except in a magnetic or correlated insulator, or where a strain nearly closes r²SCAN's gap. The moduli are Hill's means at 0 K. The DFT code relaxes the crystal and each strained cell's atoms, and gives the stresses. Our own scripts combine them and fit the constants.", "caveats": ["Another known form has the same space group, so a measurement may be of that."]}, "notes": ["The DFT code strained the relaxed crystal in r²SCANh. Its stresses are corrected for a coarse k-mesh by runs of r²SCAN."], "structure": {"cell": {"a": 9.427, "b": 8.251, "c": 10.552}, "sites": [["As", "4c", 0.0092, 0.25, 0.0748], ["As", "4c", 0.1613, 0.25, 0.554], ["As", "8d", 0.1548, 0.5994, 0.7847], ["S", "4c", 0.3916, 0.25, 0.6064], ["S", "8d", 0.1666, 0.0461, 0.4141]], "relaxed_in": "r²SCANh", "starting_structure": "a measured one from the Crystallography Open Database"}, "values": {"bulk_modulus_in_GPa": 6, "shear_modulus_in_GPa": 3, "Young's_modulus_in_GPa": 8}, "notes_on_the_results": {"notes": ["Elastic constants in GPa (atoms relaxed under strains of about 1%, x along a and y in the plane of a and b): C₁₁ = 10.7, C₁₂ = 4.0, C₁₃ = 4.6, C₂₂ = 7.3, C₂₃ = 4.7, C₃₃ = 8.2, C₄₄ = 4.2, C₅₅ = 4.6, C₆₆ = 3.7.", "A polycrystal, by Hill's mean: bulk modulus 5.8 GPa, shear modulus 3.1 GPa, Young's modulus 7.9 GPa, Poisson's ratio 0.27.", "Held at r²SCANh's lattice and not its own, and with its atoms relaxed, r²SCAN gives a bulk modulus of 5.7 GPa and a shear modulus of 3.1 GPa."]}, "run_times": {"this_calculation": ["r²SCAN relaxation in a fixed cell for the elastic constants, 7 runs (28 atoms, 24 k-points): from 23 s (5 steps) to 52 s (7 steps) on 16 vCPUs, summing to 4.2 min.", "r²SCANh relaxation in a fixed cell for the elastic constants, 6 runs (28 atoms, 4 k-points): from 32 s to 84 s (both of those: 6 steps) on 16 vCPUs, summing to 5.2 min.", "r²SCAN single point for the elastic constants, 6 runs (28 atoms, 4 k-points): 24 to 25 s each on 4 vCPUs (Intel Xeon), summing to 2.5 min.", "r²SCAN single point for the elastic constants, 6 runs (28 atoms, 24 k-points): 7 to 8 s each on 16 vCPUs (AMD EPYC), summing to 47 s.", "Together these used 2.9 vCPU-hours."]}}